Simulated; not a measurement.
{"film": "NiSi2", "face": "NiSi₂(111)", "precursor": "Ni(iPr-dad)2", "co_reactants": ["Si3H8"], "abbreviations": {"iPr-dad": "1,4-diisopropyl-1,4-diazabutadiene, C8H16N2"}, "about": "A calculated cycle of thermal atomic layer deposition (ALD), in growth on one face of the film itself, so it says nothing of nucleation on another material. Its values are calculated, and use a measurement only where they say so. The precursor and the process may never have been tried, and volatility wasn't calculated. * marks an adsorbed species, (g) a gas and (s) a solid. Formulas show which atoms are joined, and no multiple bonds.", "caveat": "In rev-vdW-DF2's tests of this slab with Cl, CO and an adatom, a finer k-mesh than the energies' moved an energy of adsorption by up to 0.02 eV (2.5%), a wider cell (where the site was the same) by 0.009 eV (1.1%), and more held layers by 0.01 eV (1.2%), where the percentages are of those energies' mean size.", "series": ["Thermal ALD on NiSi₂(111) with Si3H8, in which the metal's precursor changes", "Thermal ALD on NiSi₂(111) from Ni(iPr-dad)2, in which the co-reactant changes", "Thermal ALD from Ni(iPr-dad)2 and Si3H8, in which the film or its face changes"], "conditions": "Ni(iPr-dad)2 at 10 Pa for 2 s, then Si3H8 at 100 Pa for 10 s, each followed by 5 s in vacuum.", "method": {"slab": "The slab was cut from the crystal at rev-vdW-DF2's lattice (a = 5.437 Å), and is 10.9 Å thick, with its lowest 50% of atoms held and Si outermost. In rev-vdW-DF2 it had the lowest surface energy of 18 endings of 9 low-index faces that aren't polar, each in its smallest cell, at chemical potentials midway between those of the film's equilibria with its two neighbouring solids.", "dft": "Plane-wave PAW DFT in our DFT code. Each adsorbed fragment and each step was calculated alone on a slab about 11 to 14 Å wide. Learned potentials proposed poses and paths, and rev-vdW-DF2 gave the structures and the adsorbates' harmonic vibrations. r²SCAN+rVV10, optB88-vdW and RPBE are single points on those. optB88-vdW is close kin to rev-vdW-DF2, so their agreement shows little. RPBE has no dispersion, and can leave a molecule unbound on those structures, which acts as a false barrier to its landing, so its kinetics means little for bulky precursors.", "network": "The steps were listed by rule: the loss of each ligand, the scissions of small fragments, chosen transfers of H and of ligands, and the ways to volatile products. A step outside that list may be faster. A metal complex or silane that any of our cycles doses is taken only in the pose in which it lands, even where a step makes it on the face. Some have a form that is lower by 0.2 to about 2 eV, so such a step can be far too slow. A larger ligand breaks down only by the one or two routes that a rough search with the learned potential PET-MAD found easiest, and takes H in one order. That choice matters: for one Ru precursor, adding other cycles' carbon fragments cut the growth 7 to 600 times, and the precursor's own deposition thousands of times.", "rates": "Harmonic transition-state theory, on the adsorbates' own modes less a saddle's lowest, with those under 50 cm⁻¹ raised to that, and ideal gases with their full entropy. There's no tunnelling, and equivalent paths count once. Diffusion and a molecule's landing in its adsorbed state are assumed to have no barrier. An atom joins or leaves a solid, with no barrier, as a bare adatom. On a flat face a lone one usually lies well above the solid, so the last ligand may leave more easily at a real step or island. A metal atom can also do so with one of the face's O, as at a kink, and in a further run with one halogen. Either can give etching, which may or may not be real. Where DFT's layers of a compound film's own elements, or of Al or Zn, gather into islands, atoms also pass straight between those and the solids, which can speed etching as well as growth, though a step's values are a lone adatom's. Other atoms first have to leave theirs.", "simulation": "Our own mean-field rate equations, with 15 sites a nm² and nothing fitted to measurements, ran from the clean face for up to 100 cycles. Residues can go on building up for thousands, so even a growth that isn't marked as still changing may later fall, or stop. By-products never return, one with a metal, Si or B but no C or H leaves no faster than its vapour pressure in that functional allows (where it isn't also a reactant, and the calculated solids and 100 Pa of O2 can make it up; RPBE's is often many powers of ten above the others', and can give false etching), and the face keeps its structure. In a cycle, residues stay on top and block the face, and a solid that their chemical potentials favour is only noted. The precursor was also run by itself, on the steps that all its cycles on this face share, and once more with its metal's carbides, nitrides, oxides and phosphides free to grow and one atomic layer of the film within reach. Any carbon of its own can also become graphite, with no barrier, in a third such run, and in no other. In those three its own O, and its N except on a nitride, are crowded as its other fragments are. No other solid has a surface of its own, so the model can miss the growth of an oxide that ends a real window. The cycles ended sooner only where they repeated exactly, or were very slow to integrate. Any others are marked as still changing if their deposit varied by over 5% plus 0.005 atoms a nm² in the last 30, unless they swing. A swing's mean can depend on the time steps. The metal and each calculated compound of the film's two elements can grow, with no barrier to nucleation or to mixing, though a bare metal atom reaches a compound only through its pure solid, and one atomic layer of the earlier film can react in each cycle, or in the whole of a reactant's run by itself. Many windows rest on that depth. Si or B that nothing takes up stays adsorbed, so its dose limits itself by assumption. Bare foreign adatoms that are under 1e-20 a site name no solid, unless the face also holds islands of them, or bare carbon chains.", "crowding": "A fragment's binding weakens as in DFT's layers of it, or of one with the same two or more atoms other than H, and steeply beyond the densest, which a small cell can make too sharp for a large ligand. Any other, and NH3, is raised by the layer's spreading pressure times its van der Waals footprint, and if it's volatile by at most its binding. Any attraction in DFT's layers is left out, unless single atoms gather into islands. A gas with a calculated vapour pressure counts as volatile above 1e-4 Pa, a sharp switch that can itself start or stop the growth. Only this cycle's own layers lend their curves, so another cycle on this face may crowd the same fragment differently. A molecule that may lie on top of the layer takes almost no room, so one that evaporates slowly can pile up past a layer. A metal complex's saddle is raised as its reactants are, and any other by the mean of its two sides. There are no hydrogen bonds between unlike species, so NH3 and H2O are hindered too much. In 5678 of our rev-vdW-DF2 calculations of a fragment or a saddle in a layer of another, made after this rule was chosen, the mean rise was 0.52 eV, and 0.80 eV by this rule, whose mean error was 0.50 eV (77% of the rises' mean size). 40% of those layers were of O, CO, Cl or F, and 75% on pure metals. A full layer can jam, since a step's products need their whole size in it, which can give a false lack of growth. Growth can be very sensitive to those sizes: making one residue 7% smaller cut one cycle's a hundredfold, and giving fragments that differ only in H their own sizes, in place of one, moved some onsets by over 200 K, in several functionals alike. The model also assumes that H crowds only H, that bare metal atoms crowd only each other, that a co-reactant's own O, N, halogen, Si, B, Al or Zn species crowd only each other (but for O beside a halide or oxide precursor), and that all the rest crowd each other. In DFT's layers those groups do crowd each other. The assumption stands in for a real layer's defects and for reactions on top of it, so the groups' amounts can add up to more than a real face holds. One further run has a single group. Where a layer was calculated in two cells, and its lone fragment binds more strongly in the wider one than in the narrower, that gain is left out, as is any smaller repulsion."}, "checks_against_measurements": ["This model missed our pass mark against published processes (70% of each outcome right, and temperatures within 50 K, better than guessing their median and 75% in order). So did an earlier version, whose cases guided its changes. It ran at its own doses, on flat faces, and is fitted to no case, but wasn't built blind to any. Growth counted, self-limited or not, at any temperature that the paper tried, unless one foreign solid stayed favoured. The figures are rev-vdW-DF2's. Its new cases are too few for a pass. Of 6 processes that grew the metal, it grew it in 3, but all of those are just old cases with one more dose. In 6 that grew an oxide or a nitride, it grew no metal, but nothing else either. For 7 precursors, its temperatures of decomposition were a mean 219 K from the published ones (42% of the absolute temperature; +162 K with its sign), or 120 K (23%; +40 K) if their carbon can become graphite, against 85 K for guessing their median. Many of the published ones are only upper bounds, and one is disputed. On the old cases, which are no test of the changes, it grew the metal in 19 of the 24 that did (RPBE in 4, and rev-vdW-DF2 in 2 if every adsorbate crowds every other), and wrongly in 3 of the 11 that didn't. It was off by 78 K (16%; +58 K) in 18 lowest reported temperatures of growth, against 47 K for guessing, and by 267 K (50%; +255 K) in 8 of decomposition, or 126 K (24%; +37 K) with graphite, against 86 K. Temperatures outside 50 to 650 °C count as those ends, and without graphite 9 of the 15 precursors didn't decompose below 650 °C. Most of the processes that grew the metal burn the ligands of Ru, Rh or Ir, and none confirms the model's growth from a chloride, or of a silicide or an aluminide.", "Against the tabulated enthalpies of 26 whole reactions of 12 precursors (halides, carbonyls and RuO₄), for each molecule of precursor, the mean absolute error was 1.57 eV (47% of the mean size) in rev-vdW-DF2, 1.59 (47%) in r²SCAN+rVV10, 1.94 (57%) in optB88-vdW and 1.76 (52%) in RPBE. Every one was too far uphill in every method, so the methods' spread doesn't show this error. VASP repeated three of them in all but RPBE, and was a further 0.05 to 0.36 eV uphill (2% to 13% of the error). In rev-vdW-DF2, 93 differences between them of over 0.3 eV (5.1 on average) were 15% off, and 95% had the right sign. So rev-vdW-DF2 missed our pass mark (0.5 eV and 15%). For 3 that burn two precursors' ligands, the mean absolute error was 5.53 eV (8.9% of the mean size) in rev-vdW-DF2, 4.46 (7.1%) in r²SCAN+rVV10, 5.67 (9.1%) in optB88-vdW and 4.88 (7.8%) in RPBE. So rev-vdW-DF2 missed our pass mark (the same).", "Against 15 barriers of small molecules on Ru, Rh, Ir and NiAl, derived from measurements (three are those of functionals that match molecular beams, one of them RPBE), the mean absolute error was 0.41 eV (46% of the mean size) in rev-vdW-DF2, 0.50 (55%) in r²SCAN+rVV10, 0.35 (39%) in optB88-vdW and 0.16 (18%) in RPBE. On average rev-vdW-DF2 put the 7 from the gas 0.56 eV (77%) too low, the 5 splittings on the surface 0.29 eV (31%) too low and the 3 recombinations 0.28 eV (22%) too high. In rev-vdW-DF2, 29 differences between them of over 0.2 eV (0.87 on average) were 58% off, and 86% had the right sign. So rev-vdW-DF2 missed our pass mark (0.2 eV and 25%, with differences under 50% off and 85% right in sign). RPBE met it. Trends between faces are barely tested. No measured case had a halogen, a precursor or a large ligand, or was on Mo or a silicide.", "Against 9 binding energies of H, O and small molecules on Ru, Rh and Ir, derived from measurements, the mean absolute error was 0.33 eV (29% of the mean size) in rev-vdW-DF2, 0.49 (43%) in r²SCAN+rVV10, 0.33 (29%) in optB88-vdW and 0.29 (25%) in RPBE. In rev-vdW-DF2, all of them were too strong. RPBE's error is mostly that of NH₃ and two alkanes, which it binds too weakly or not at all. In rev-vdW-DF2, 7 differences between them of over 0.2 eV (0.61 on average) were 25% off, and 100% had the right sign. So rev-vdW-DF2 missed our pass mark (0.2 eV and 25%, with differences under 50% off and 85% right in sign). Trends between faces are barely tested. No measured case had a halogen, a precursor or a large ligand, or was on Mo or a compound."], "this_network": {"fragments": 83, "steps": {"with a saddle": 111, "with no saddle on their lowest proposed path": 2, "with an estimated top": 2}, "layers": 16}, "how_steps_are_given": "Each functional's list is the reaction energy and the barrier (electronic, in eV), and log10 of the rate constant per second at 200, 300 and 400 °C. All are for the bare face, and count from reactants that lie apart, so crowding changes them. A rate is the constant times each reactant's coverage, and a landing's is for one site at its dose's pressure. The bonds and the prefactor are rev-vdW-DF2's, and the prefactor goes with the electronic barrier at 300 °C. The lists of fastest steps rank only scissions, chosen transfers and desorption, and not additions or most other reverse steps, which may be faster.", "cycle": {"simulation": "rev-vdW-DF2's at 350 °C", "outcome": "self-limited growth, with solid C favoured", "its last cycle's balance for each Ni atom, to two figures, without traces but with side reactions, which an endless supply of gas can make huge": "Ni(iPr-dad)2(g) + 0.67 Si3H8(g) → NiSi2(s) + 2.5 CH3C(CH2)NH2(g) + 1.4 CH2CNH(g) + 1.6 C2H4(g) + 1.2 C2H2(g) + 0.092 HCN(g) + 3.3 H2(g) + 0.056 CH3(g)", "route": "One closed route along that cycle's net flows, for one unit of NiSi2. Others run beside it, so its net reaction needn't be the balance.", "net": {"reaction": "Ni(iPr-dad)2(g) + 2/3 Si3H8(g) → NiSi2(s) + 4 CH3C(CH2)NH2(g) + 2 C2H4(g) + 2/3 H2(g)", "electronic energy, and free energy at 200, 300 and 400 °C with each gas at 1 bar, in eV": {"rev-vdW-DF2": [0.38, -3.66, -4.49, -5.32], "r²SCAN+rVV10": [0.37, -3.67, -4.51, -5.33], "optB88-vdW": [0.85, -3.19, -4.03, -4.86], "RPBE": [-1.15, -5.2, -6.03, -6.86]}, "agreement": "The functionals agree on the sign at 300 °C, where they differ by up to 2.00 eV, or 42% of its mean size.", "by_other_methods": {"about": "Enthalpy at 298 K, partly from measurement. The gases and the solid's free atoms are in each method, in Gaussians, with rev-vdW-DF2's vibrations. The atoms condense by their elements' measured enthalpies of sublimation (CRC Handbook, 2000), and a compound forms from its elements in rev-vdW-DF2. It has no spin–orbit coupling, whose lowering of a heavy atom would put deposition further downhill. No rate or simulation uses it. Against the tabulated enthalpies of 12 reductions of gaseous halides and oxides by H₂, the mean absolute error was 0.46 eV (20% of the mean size) in ωB97M-V, 0.55 (23%) in ωB97M(2) and 0.35 (15%) in CCSD(T). So ωB97M-V missed our pass mark (0.5 eV and 15%). On the 26 reactions by which the slabs' methods were checked, the mean absolute error was 0.72 eV (21% of the mean size) in ωB97M-V, 0.85 (25%) in ωB97M(2) and 0.32 (9.4%) in CCSD(T). On the 3 that burn ligands, the mean absolute error was 1.68 eV (2.7% of the mean size) in ωB97M-V, 1.68 (2.7%) in ωB97M(2) and 0.32 (2.1%) in CCSD(T) (on the 1 that gave a value). No scored case had Rh or Ir. The double hybrid ωB97M(2) can break down on Ni and Co complexes: it gives 4.0 eV for Ni(CO)4 → Ni + 4 CO, over twice CCSD(T)'s 1.9. No scored case had Co.", "enthalpy_at_25_°C_eV": {"ωB97M-V": -0.49, "ωB97M(2)": 0.14}}}, "doses": [{"dose": "Ni(iPr-dad)2", "sum": "Ni(iPr-dad)2(g) + 2 Si* → NiSi2(s) + 8/3 CH3C(CH2)NH2(g) + 4/3 CH2C(CH2)N* + 2 C2H4(g)", "steps": [{"step": "Ni(iPr-dad)2(g) → Ni(iPr-dad)2*", "rev-vdW-DF2": [-1.28, 0.0, 3.6, 3.6, 3.6], "r²SCAN+rVV10": [-1.39, 0.0, 3.6, 3.6, 3.6], "optB88-vdW": [-1.49, 0.0, 3.6, 3.6, 3.6], "RPBE": [0.45, 0.45, -7.7, -6.6, -5.9]}, {"step": "Ni(iPr-dad)2* → Ni(iPr-dad)* + iPr-dad*", "note": "Its top isn't a converged saddle, but is held where a learned potential's was.", "rev-vdW-DF2": [-3.21, 0.69, 5.2, 6.5, 7.4], "r²SCAN+rVV10": [-3.64, 0.8, 4.0, 5.5, 6.6], "optB88-vdW": [-3.08, 0.62, 6.0, 7.1, 7.9], "RPBE": [-2.38, 0.96, 2.4, 4.2, 5.4], "log10_prefactor": 12.6}, {"step": "Ni(iPr-dad)* → Ni* + iPr-dad*", "rev-vdW-DF2": [-0.31, 0.65, 5.8, 7.0, 7.8], "r²SCAN+rVV10": [-0.31, 0.77, 4.5, 5.9, 6.9], "optB88-vdW": [-0.37, 0.61, 6.3, 7.4, 8.1], "RPBE": [-0.56, 0.46, 7.9, 8.7, 9.3], "bonds_at_the_saddle": "Ni–N 2.71 Å", "log10_prefactor": 12.7}, {"step": "iPr-dad* → CH3CH(CH3)NCHCNCH(CH3)CH3* + H*", "times": "2", "rev-vdW-DF2": [0.47, 1.18, 2.1, 4.0, 5.3], "r²SCAN+rVV10": [0.42, 1.18, 2.1, 4.0, 5.4], "optB88-vdW": [0.55, 1.3, 0.8, 2.9, 4.4], "RPBE": [0.62, 1.32, 0.6, 2.7, 4.3], "bonds_at_the_saddle": "C–H 1.48 Å", "log10_prefactor": 14.4}, {"step": "CH3CH(CH3)NCHCNCH(CH3)CH3* → CH3CH(CH3)NCHCNC(CH3)CH3* + H*", "times": "2", "rev-vdW-DF2": [0.33, 0.66, 7.3, 8.3, 9.0], "r²SCAN+rVV10": [0.28, 0.67, 7.3, 8.3, 9.0], "optB88-vdW": [0.33, 0.69, 7.0, 8.0, 8.8], "RPBE": [0.43, 0.74, 6.5, 7.6, 8.4], "bonds_at_the_saddle": "C–H 1.66 Å", "log10_prefactor": 14.1}, {"step": "CH3CH(CH3)NCHCNC(CH3)CH3* → CH3CH(CH3)NCHCNC(CH2)CH3* + H*", "times": "2", "rev-vdW-DF2": [-0.1, 0.8, 6.6, 7.9, 8.8], "r²SCAN+rVV10": [-0.3, 0.8, 6.6, 7.9, 8.8], "optB88-vdW": [-0.14, 0.8, 6.6, 7.8, 8.8], "RPBE": [-0.14, 0.78, 6.8, 8.0, 8.9], "bonds_at_the_saddle": "C–H 1.56 Å", "log10_prefactor": 14.9}, {"step": "CH3CH(CH3)NCHCNC(CH2)CH3* → CH3CH(CH3)NCHC* + CH3C(CH2)N*", "times": "2", "rev-vdW-DF2": [-0.04, 1.01, 2.7, 4.5, 5.8], "r²SCAN+rVV10": [0.01, 1.08, 1.9, 3.9, 5.2], "optB88-vdW": [-0.08, 0.98, 3.0, 4.7, 6.0], "RPBE": [-0.1, 1.05, 2.3, 4.1, 5.5], "bonds_at_the_saddle": "N–C 1.99 Å", "log10_prefactor": 13.4}, {"step": "CH3CH(CH3)NCHC* → CH3C(CH3)NCHC* + H*", "times": "2", "rev-vdW-DF2": [0.86, 1.31, 0.4, 2.5, 4.1], "r²SCAN+rVV10": [0.79, 1.34, 0.1, 2.3, 3.8], "optB88-vdW": [0.87, 1.34, 0.1, 2.3, 3.8], "RPBE": [0.88, 1.49, -1.5, 1.0, 2.7], "bonds_at_the_saddle": "C–H 1.78 Å", "log10_prefactor": 14.1}, {"step": "CH3C(CH3)NCHC* → CH3C(CH2)NCHC* + H*", "times": "2", "rev-vdW-DF2": [0.01, 0.57, 7.3, 8.1, 8.7], "r²SCAN+rVV10": [-0.08, 0.56, 7.5, 8.3, 8.8], "optB88-vdW": [-0.02, 0.58, 7.3, 8.1, 8.7], "RPBE": [0.2, 0.71, 5.9, 6.9, 7.7], "bonds_at_the_saddle": "C–H 1.61 Å", "log10_prefactor": 13.2}, {"step": "CH3C(CH2)NCHC* → CH2C(CH2)NCHC* + H*", "times": "2", "rev-vdW-DF2": [-0.27, 0.67, 6.4, 7.4, 8.1], "r²SCAN+rVV10": [-0.43, 0.65, 6.7, 7.6, 8.3], "optB88-vdW": [-0.26, 0.71, 6.0, 7.1, 7.9], "RPBE": [-0.14, 0.83, 4.7, 6.0, 7.0], "bonds_at_the_saddle": "C–H 1.65 Å", "log10_prefactor": 13.3}, {"step": "CH2C(CH2)NCHC* → CH2C(CH2)N* + CHC*", "times": "2", "rev-vdW-DF2": [0.5, 1.46, -0.8, 1.8, 3.7], "r²SCAN+rVV10": [0.45, 1.45, -0.7, 1.9, 3.8], "optB88-vdW": [0.41, 1.36, 0.3, 2.7, 4.5], "RPBE": [0.34, 1.43, -0.5, 2.1, 3.9], "bonds_at_the_saddle": "C–N 2.22 Å", "log10_prefactor": 14.7}, {"step": "CH2C(CH2)N* + H* → CH2C(CH2)NH*", "times": "2/3", "rev-vdW-DF2": [-0.43, 0.92, 3.6, 5.2, 6.4], "r²SCAN+rVV10": [-0.38, 1.05, 2.2, 4.0, 5.4], "optB88-vdW": [-0.35, 1.03, 2.4, 4.2, 5.5], "RPBE": [-0.44, 1.01, 2.6, 4.4, 5.7], "bonds_at_the_saddle": "N–H 1.66 Å", "log10_prefactor": 13.3}, {"step": "CH2C(CH2)NH* + H* → CH2C(CH2)NH2*", "times": "2/3", "rev-vdW-DF2": [0.28, 1.07, 2.4, 4.3, 5.7], "r²SCAN+rVV10": [0.37, 1.17, 1.3, 3.4, 4.9], "optB88-vdW": [0.33, 1.1, 2.1, 4.1, 5.5], "RPBE": [0.22, 1.0, 3.1, 4.9, 6.2], "bonds_at_the_saddle": "N–H 1.49 Å", "log10_prefactor": 13.7}, {"step": "CH2C(CH2)NH2* + H* → CH3C(CH2)NH2*", "times": "2/3", "rev-vdW-DF2": [0.27, 0.87, 5.1, 6.6, 7.7], "r²SCAN+rVV10": [0.41, 1.0, 3.7, 5.4, 6.7], "optB88-vdW": [0.29, 0.87, 5.1, 6.6, 7.7], "RPBE": [0.12, 0.76, 6.2, 7.5, 8.5], "bonds_at_the_saddle": "C–H 1.66 Å", "log10_prefactor": 14.2}, {"step": "CH3C(CH2)N* + H* → CH3C(CH2)NH*", "times": "2", "rev-vdW-DF2": [-0.18, 1.08, 2.1, 4.0, 5.4], "r²SCAN+rVV10": [-0.07, 1.23, 0.6, 2.8, 4.3], "optB88-vdW": [-0.14, 1.14, 1.6, 3.6, 5.0], "RPBE": [-0.31, 1.14, 1.5, 3.5, 4.9], "bonds_at_the_saddle": "N–H 1.50 Å", "log10_prefactor": 13.6}, {"step": "CH3C(CH2)NH* + H* → CH3C(CH2)NH2*", "times": "2", "rev-vdW-DF2": [0.32, 0.94, 3.6, 5.3, 6.5], "r²SCAN+rVV10": [0.39, 1.0, 3.0, 4.8, 6.0], "optB88-vdW": [0.38, 0.97, 3.3, 5.1, 6.3], "RPBE": [0.25, 0.87, 4.4, 5.9, 7.0], "bonds_at_the_saddle": "N–H 1.49 Å", "log10_prefactor": 13.6}, {"step": "CH3C(CH2)NH2* → CH3C(CH2)NH2(g)", "times": "8/3", "rev-vdW-DF2": [1.14, 1.14, 5.7, 7.7, 9.0], "r²SCAN+rVV10": [1.33, 1.33, 3.7, 6.0, 7.6], "optB88-vdW": [1.15, 1.15, 5.6, 7.6, 8.9], "RPBE": [0.35, 0.35, 13.0, 13.1, 13.1], "log10_prefactor": 17.7}, {"step": "CHC* + H* → C2H2*", "times": "2", "rev-vdW-DF2": [-0.86, 0.69, 6.3, 7.4, 8.3], "r²SCAN+rVV10": [-0.88, 0.79, 5.2, 6.6, 7.5], "optB88-vdW": [-0.81, 0.75, 5.6, 6.9, 7.8], "RPBE": [-0.79, 0.72, 5.9, 7.1, 8.0], "bonds_at_the_saddle": "C–H 1.50 Å", "log10_prefactor": 13.5}, {"step": "C2H2* + H* → CH2CH*", "times": "2", "rev-vdW-DF2": [-0.37, 1.01, 3.2, 5.0, 6.2], "r²SCAN+rVV10": [-0.29, 1.2, 1.1, 3.3, 4.8], "optB88-vdW": [-0.42, 1.03, 3.0, 4.8, 6.0], "RPBE": [-0.61, 1.0, 3.3, 5.0, 6.3], "bonds_at_the_saddle": "C–H 1.81 Å", "log10_prefactor": 13.8}, {"step": "CH2CH* + H* → C2H4*", "times": "2", "rev-vdW-DF2": [-0.43, 0.95, 2.3, 3.9, 5.1], "r²SCAN+rVV10": [-0.36, 1.05, 1.2, 3.0, 4.3], "optB88-vdW": [-0.38, 1.08, 0.9, 2.8, 4.1], "RPBE": [-0.35, 1.18, -0.2, 1.9, 3.3], "bonds_at_the_saddle": "C–H 1.72 Å", "log10_prefactor": 12.3}, {"step": "C2H4* → C2H4(g)", "times": "2", "rev-vdW-DF2": [1.13, 1.13, 5.5, 7.4, 8.8], "r²SCAN+rVV10": [1.31, 1.31, 3.6, 5.9, 7.5], "optB88-vdW": [1.15, 1.15, 5.3, 7.3, 8.7], "RPBE": [0.57, 0.57, 11.5, 12.4, 13.0], "log10_prefactor": 17.4}, {"step": "Ni* → Ni(s)", "reaction_energy_eV": {"rev-vdW-DF2": 0.28, "r²SCAN+rVV10": 0.28, "optB88-vdW": 0.23, "RPBE": 0.4}}, {"step": "1/2 Ni(s) + Si* → 1/2 NiSi2(s)", "times": "2", "reaction_energy_eV": {"rev-vdW-DF2": -0.59, "r²SCAN+rVV10": -0.73, "optB88-vdW": -0.47, "RPBE": -0.49}}]}, {"dose": "Si3H8", "sum": "2/3 Si3H8(g) + 4/3 CH2C(CH2)N* → 4/3 CH3C(CH2)NH2(g) + 2/3 H2(g) + 2 Si*", "steps": [{"step": "Si3H8(g) → Si3H8*", "times": "2/3", "rev-vdW-DF2": [-0.53, 0.0, 4.9, 4.9, 4.8], "r²SCAN+rVV10": [-0.51, 0.0, 4.9, 4.9, 4.8], "optB88-vdW": [-0.64, 0.0, 4.9, 4.9, 4.8], "RPBE": [0.29, 0.29, -2.3, -1.5, -1.0]}, {"step": "Si3H8* → SiH3SiHSiH3* + H*", "times": "2/3", "rev-vdW-DF2": [-0.76, 0.5, 7.9, 8.7, 9.3], "r²SCAN+rVV10": [-0.99, 0.52, 7.7, 8.5, 9.1], "optB88-vdW": [-0.74, 0.55, 7.4, 8.3, 8.9], "RPBE": [-0.73, 0.6, 6.8, 7.8, 8.5], "bonds_at_the_saddle": "Si–H 1.73 Å", "log10_prefactor": 13.1}, {"step": "SiH3SiHSiH3* → SiH3SiH* + SiH3*", "times": "2/3", "rev-vdW-DF2": [-0.3, 0.5, 6.7, 7.6, 8.2], "r²SCAN+rVV10": [-0.39, 0.56, 6.1, 7.1, 7.8], "optB88-vdW": [-0.22, 0.62, 5.4, 6.6, 7.3], "RPBE": [-0.21, 0.68, 4.7, 6.0, 6.9], "bonds_at_the_saddle": "Si–Si 2.51 Å", "log10_prefactor": 12.0}, {"step": "SiH3SiH* → SiH3* + SiH*", "times": "2/3", "rev-vdW-DF2": [-0.28, 0.31, 9.7, 10.2, 10.6], "r²SCAN+rVV10": [-0.32, 0.31, 9.7, 10.2, 10.6], "optB88-vdW": [-0.3, 0.33, 9.4, 10.0, 10.4], "RPBE": [-0.22, 0.33, 9.4, 10.0, 10.4], "bonds_at_the_saddle": "Si–Si 2.67 Å", "log10_prefactor": 12.9}, {"step": "SiH3* → SiH2* + H*", "times": "4/3", "rev-vdW-DF2": [0.04, 0.74, 4.7, 6.0, 6.9], "r²SCAN+rVV10": [-0.04, 0.82, 3.8, 5.2, 6.3], "optB88-vdW": [0.12, 0.84, 3.6, 5.1, 6.1], "RPBE": [0.11, 0.83, 3.7, 5.1, 6.2], "bonds_at_the_saddle": "Si–H 1.59 Å", "log10_prefactor": 12.5}, {"step": "SiH2* → SiH* + H*", "times": "4/3", "rev-vdW-DF2": [-0.1, 0.39, 9.5, 10.1, 10.5], "r²SCAN+rVV10": [-0.14, 0.42, 9.1, 9.8, 10.3], "optB88-vdW": [-0.12, 0.42, 9.2, 9.9, 10.3], "RPBE": [-0.13, 0.37, 9.7, 10.3, 10.7], "bonds_at_the_saddle": "Si–H 1.98 Å", "log10_prefactor": 13.5}, {"step": "SiH* → Si* + H*", "times": "2", "note": "Its lowest proposed path only rose, with no saddle, so the barrier is a lower bound for that path.", "rev-vdW-DF2": [-0.28, 0.14, 11.8, 12.0, 12.2], "r²SCAN+rVV10": [-0.3, 0.19, 11.3, 11.6, 11.8], "optB88-vdW": [-0.32, 0.14, 11.8, 12.0, 12.2], "RPBE": [-0.33, 0.14, 11.8, 12.0, 12.1], "log10_prefactor": 13.2}, {"step": "CH2C(CH2)N* + H* → CH3C(CH2)N*", "times": "4/3", "rev-vdW-DF2": [-0.03, 0.98, 3.1, 4.8, 6.0], "r²SCAN+rVV10": [0.08, 1.14, 1.4, 3.4, 4.8], "optB88-vdW": [0.03, 1.03, 2.5, 4.3, 5.6], "RPBE": [-0.03, 1.08, 1.9, 3.9, 5.2], "bonds_at_the_saddle": "C–H 1.71 Å", "log10_prefactor": 13.4}, {"step": "CH3C(CH2)N* + H* → CH3C(CH2)NH*", "times": "4/3", "values": "as above"}, {"step": "CH3C(CH2)NH* + H* → CH3C(CH2)NH2*", "times": "4/3", "values": "as above"}, {"step": "CH3C(CH2)NH2* → CH3C(CH2)NH2(g)", "times": "4/3", "values": "as above"}, {"step": "2 H* → H2*", "times": "2/3", "rev-vdW-DF2": [0.52, 1.32, 0.0, 2.3, 3.9], "r²SCAN+rVV10": [0.79, 1.58, -2.8, 0.0, 1.9], "optB88-vdW": [0.54, 1.36, -0.5, 1.9, 3.5], "RPBE": [0.45, 1.36, -0.5, 1.9, 3.5], "bonds_at_the_saddle": "H–H 1.08 Å", "log10_prefactor": 13.9}, {"step": "H2* → H2(g)", "times": "2/3", "rev-vdW-DF2": [0.05, 0.05, 11.3, 11.2, 11.1], "r²SCAN+rVV10": [0.04, 0.04, 11.4, 11.3, 11.2], "optB88-vdW": [0.06, 0.06, 11.1, 11.1, 11.0], "RPBE": [-0.02, 0.0, 12.0, 11.8, 11.6], "log10_prefactor": 11.6}]}]}, "competing_reactions": {"fastest_steps_of_each_reactant_and_ligand": {"Ni(iPr-dad)2*": [{"step": "Ni(iPr-dad)2* → Ni(iPr-dad)2(g)", "rev-vdW-DF2": [1.28, 1.28, 5.9, 8.1, 9.6], "r²SCAN+rVV10": [1.39, 1.39, 4.7, 7.1, 8.8], "optB88-vdW": [1.49, 1.49, 3.6, 6.2, 8.0], "RPBE": [-0.45, 0.0, 13.0, 13.1, 13.1], "log10_prefactor": 19.3}, {"step": "Ni(iPr-dad)2* → Ni(iPr-dad)* + iPr-dad*", "values": "as above"}, {"step": "Ni(iPr-dad)2* → Ni(CH3CH(CH3)NCHCNCH(CH3)CH3)(iPr-dad)* + H*", "rev-vdW-DF2": [-2.12, 1.25, 1.0, 3.1, 4.5], "r²SCAN+rVV10": [-2.51, 1.27, 0.9, 2.9, 4.4], "optB88-vdW": [-2.08, 1.31, 0.4, 2.6, 4.1], "RPBE": [-1.0, 1.23, 1.2, 3.2, 4.7], "bonds_at_the_saddle": "C–H 1.60 Å", "log10_prefactor": 14.1}], "Si3H8*": [{"step": "Si3H8* → Si3H8(g)", "rev-vdW-DF2": [0.53, 0.53, 11.4, 12.2, 12.8], "r²SCAN+rVV10": [0.51, 0.51, 11.7, 12.4, 12.9], "optB88-vdW": [0.64, 0.64, 10.3, 11.3, 12.0], "RPBE": [-0.29, 0.0, 13.0, 13.1, 13.1], "log10_prefactor": 16.9}, {"step": "Si3H8* → SiH3SiHSiH3* + H*", "values": "as above"}, {"step": "Si3H8* → SiH3SiH2SiH2* + H*", "rev-vdW-DF2": [-0.71, 0.74, 4.8, 6.1, 7.0], "r²SCAN+rVV10": [-0.94, 0.71, 5.2, 6.4, 7.3], "optB88-vdW": [-0.7, 0.82, 4.0, 5.4, 6.4], "RPBE": [-0.65, 0.87, 3.5, 5.0, 6.0], "bonds_at_the_saddle": "Si–H 1.70 Å", "log10_prefactor": 12.6}], "iPr-dad*": [{"step": "iPr-dad* → CH3CH(CH3)NCHCNCH(CH3)CH3* + H*", "values": "as above"}, {"step": "iPr-dad* → CH3CH(CH3)NCHCH* + CH3CH(CH3)N*", "rev-vdW-DF2": [0.41, 1.45, -2.2, 0.3, 2.2], "r²SCAN+rVV10": [0.54, 1.55, -3.3, -0.6, 1.4], "optB88-vdW": [0.35, 1.46, -2.3, 0.3, 2.1], "RPBE": [0.41, 1.61, -4.0, -1.1, 0.9], "bonds_at_the_saddle": "C–N 2.00 Å", "log10_prefactor": 13.1}, {"step": "iPr-dad* → iPr-dad(g)", "rev-vdW-DF2": [2.68, 2.68, -8.4, -3.6, -0.2], "r²SCAN+rVV10": [2.99, 2.99, -11.7, -6.3, -2.6], "optB88-vdW": [2.84, 2.84, -10.0, -5.0, -1.4], "RPBE": [0.89, 0.89, 10.7, 12.1, 13.1], "log10_prefactor": 20.0}]}, "the_precursor_alone": {"about": "One dose and purge of the precursor on the clean face at 400 °C, in rev-vdW-DF2's simulation.", "gases_given_off_less_taken_up_per_nm2": {"H2(g)": 2.1, "C2H4(g)": 1.6, "CH3C(CH2)NH2(g)": 1.5, "C2H2(g)": 1.0, "Ni(iPr-dad)2(g)": -1.0, "CH2CNH(g)": 0.98, "HCN(g)": 0.31}, "left_on_each_nm2": {"Si*": 1.5, "CH2C(CH2)N*": 1.1, "CH3*": 0.68, "CHCN*": 0.24}, "one_of_its_routes": "NiSi2(s) + Ni(iPr-dad)2(g) → 2 NiSi(s) + 2 CH3C(CH2)NH2(g) + 2 CH2C(CH2)N* + 2 C2H2(g) + 3 H2(g)", "steps": [{"step": "Ni(iPr-dad)2(g) → Ni(iPr-dad)2*", "values": "as above"}, {"step": "Ni(iPr-dad)2* → Ni(iPr-dad)* + iPr-dad*", "values": "as above"}, {"step": "Ni(iPr-dad)* → Ni* + iPr-dad*", "values": "as above"}, {"step": "iPr-dad* → CH3CH(CH3)NCHCNCH(CH3)CH3* + H*", "times": "2", "values": "as above"}, {"step": "CH3CH(CH3)NCHCNCH(CH3)CH3* → CH3CH(CH3)NCHCNC(CH3)CH3* + H*", "times": "2", "values": "as above"}, {"step": "CH3CH(CH3)NCHCNC(CH3)CH3* → CH3CH(CH3)NCHCNC(CH2)CH3* + H*", "times": "2", "values": "as above"}, {"step": "CH3CH(CH3)NCHCNC(CH2)CH3* → CH3CH(CH3)NCHC* + CH3C(CH2)N*", "times": "2", "values": "as above"}, {"step": "CH3CH(CH3)NCHC* → CH3C(CH3)NCHC* + H*", "times": "2", "values": "as above"}, {"step": "CH3C(CH3)NCHC* → CH3C(CH2)NCHC* + H*", "times": "2", "values": "as above"}, {"step": "CH3C(CH2)NCHC* → CH2C(CH2)NCHC* + H*", "times": "2", "values": "as above"}, {"step": "CH2C(CH2)NCHC* → CH2C(CH2)N* + CHC*", "times": "2", "values": "as above"}, {"step": "CH3C(CH2)N* + H* → CH3C(CH2)NH*", "times": "2", "values": "as above"}, {"step": "CH3C(CH2)NH* + H* → CH3C(CH2)NH2*", "times": "2", "values": "as above"}, {"step": "CH3C(CH2)NH2* → CH3C(CH2)NH2(g)", "times": "2", "values": "as above"}, {"step": "CHC* + H* → C2H2*", "times": "2", "values": "as above"}, {"step": "C2H2* → C2H2(g)", "times": "2", "rev-vdW-DF2": [1.91, 1.91, -2.3, 1.1, 3.5], "r²SCAN+rVV10": [2.12, 2.12, -4.6, -0.8, 1.9], "optB88-vdW": [1.86, 1.86, -1.7, 1.6, 3.9], "RPBE": [1.28, 1.28, 4.4, 6.7, 8.2], "log10_prefactor": 17.9}, {"step": "2 H* → H2*", "times": "3", "values": "as above"}, {"step": "H2* → H2(g)", "times": "3", "values": "as above"}, {"step": "Ni* → Ni(s)", "values": "as above"}, {"step": "NiSi2(s) → NiSi(s) + Si*", "times": "2", "reaction_energy_eV": {"rev-vdW-DF2": 0.1, "r²SCAN+rVV10": 0.3, "optB88-vdW": -0.01, "RPBE": 0.04}}, {"step": "1/2 Ni(s) + Si* → 1/2 NiSi2(s)", "times": "2", "values": "as above"}]}, "by_thermodynamics": {"about": "Each reactant's most favourable overall reaction by itself or with the film, whatever its rate, among the calculated solids and this network's gases, by rev-vdW-DF2's free energy at 300 °C.", "Ni(iPr-dad)2": {"reaction": "20 NiSi2(s) + Ni(iPr-dad)2(g) → Si3N4(s) + 21 NiSi(s) + 16 SiC(s) + 16 H2(g)", "electronic energy, and free energy at 200, 300 and 400 °C with each gas at 1 bar, in eV": {"rev-vdW-DF2": [-14.26, -24.87, -26.33, -27.83], "r²SCAN+rVV10": [-13.74, -24.35, -25.81, -27.31], "optB88-vdW": [-16.44, -27.04, -28.51, -30.01], "RPBE": [-8.1, -18.71, -20.17, -21.67]}, "agreement": "The functionals agree on the sign at 300 °C, where they differ by up to 8.34 eV, or 33% of its mean size."}, "Si3H8": {"reaction": "Si3H8(g) → 3 Si(s) + 4 H2(g)", "electronic energy, and free energy at 200, 300 and 400 °C with each gas at 1 bar, in eV": {"rev-vdW-DF2": [-0.87, -2.29, -2.55, -2.82], "r²SCAN+rVV10": [-0.72, -2.15, -2.41, -2.68], "optB88-vdW": [-0.78, -2.2, -2.47, -2.74], "RPBE": [-0.21, -1.63, -1.89, -2.16]}, "agreement": "The functionals agree on the sign at 300 °C, where they differ by up to 0.66 eV, or 28% of its mean size."}}, "decomposition_in_the_gas": {"method": "Single points in Gaussian bases in our DFT code, on PBE0-D3(BJ) structures, for the single steps that a search with the learned potential OrbMol-v2 found likeliest. Saddles have transition-state theory's rates, and bonds that break without one a ceiling, from rejoining at every collision. The rates are for 10 Pa of the vapour in 100 Pa of N2, and are forward ones alone, so less is lost where the products rejoin. Surfaces, chains and routes of several steps aren't counted, and can be far faster. Against 5 measured rates of silanes' and aluminium alkyls' eliminations at high pressure, the rates were off by a mean factor of 18.1 in ωB97M-V, 19.8 in PBE0-D3(BJ) and 86.0 in r²SCAN-D4. As free-energy barriers, in ωB97M-V, 8 differences between them of over 0.2 eV (0.68 on average) were 29% off, and 100% had the right sign. So ωB97M-V missed our pass mark (tenfold, with differences under 50% off and 85% right in sign). No transition metal's rate was checked, nor the slowing at low pressure. These rates aren't in the simulation.", "Ni(iPr-dad)2": {"fastest_at_400_°C": "Ni(iPr-dad)2 → Ni(iPr-dad) + iPr-dad", "doubts": ["Some of these results are doubtful; see the notes after them."], "log10 of a ceiling on the calculated channels' forward rate per second at 200, 300 and 400 °C": {"ωB97M-V": [-4.8, -0.2, 3.0], "PBE0-D3(BJ)": [-4.6, -0.4, 2.6], "r²SCAN-D4": [-3.1, 0.8, 3.5], "ωB97M(2)": [-3.0, 1.3, 4.3]}, "notes_on_the_results": {"doubts": ["The fastest channel, Ni(iPr-dad)2 → Ni(iPr-dad) + iPr-dad, needs a change of spin, so its real rate may be lower by many powers of ten."]}}, "Si3H8": {"fastest_at_400_°C": "Si3H8 → SiH3SiH + SiH4", "log10 of a ceiling on the calculated channels' forward rate per second at 200, 300 and 400 °C": {"ωB97M-V": [-6.4, -2.3, 0.6], "PBE0-D3(BJ)": [-8.8, -4.2, -1.2], "r²SCAN-D4": [-8.9, -4.2, -1.1], "ωB97M(2)": [-6.9, -2.7, 0.2], "CCSD(T)": [-7.0, -2.7, 0.2]}}}}, "simulated_growth": {"about": "Simulated every 25 °C. Growth is the metal's atoms a nm² in the last cycle, and counts from 0.15. It's unlimited, as in chemical vapour deposition, if it's over 30 or if a dose of the precursor by itself still deposits over a quarter as much after 200 to 1,900 s of it, on the shared steps, which lack any traps or routes that this cycle's add. That deposit may then still be changing, by tenfold or more. What one reactant deposits otherwise is named at about that share, and etching is a net loss of the metal. Such rates assume an endless supply of gas. Self-limited growth needn't be saturated, since the cycle may clear the residues that stop a reactant by itself. A window is where growth is self-limited, the metal's share of the deposit is within 9 at.% of the film's, the precursor doesn't go on depositing with its residues, and no foreign solid is named. One is named only if it's favoured at the end of every dose (in unlimited growth, of the precursor's), among the elements and the incomplete set of compounds, nearly all binary, that were calculated. The face also has to hold over one atom a nm² of each of its foreign elements, even if only in whole ligands, so a solid may be favoured within a window too. Of several, the one that gains most for each of its atoms is named, though another may be more stable. All four functionals put every checked deposition from a halide, a carbonyl or RuO4 too far uphill, by about half of its enthalpy's mean size, so a lack of growth, or etching, may be false even where they agree.", "doubt": "Any metal from the precursor by itself grows at this compound face's rates, though it would soon cover the face, so such growth may be false. The precursor's carbon has no sink in the model's main runs, so any that stays shuts the face, and limits the growth by assumption. A lack of deposition by the precursor alone, or a window's upper end, is therefore no sign that it's stable. In the other limit, if its carbon can also become graphite with no barrier, which may be too easy, the precursor alone first goes on depositing at 400 °C in rev-vdW-DF2. Only bare C atoms and chains become graphite, so any other fragments can jam the face, and delay that by over 100 K.", "rev-vdW-DF2": {"outcomes": {"50 to 150 °C": "no growth of NiSi2", "175 to 250 °C": "no growth of NiSi2, with solid SiC favoured", "275 to 325 °C": "no growth of NiSi2, with solid C favoured", "350 °C": "self-limited growth, with solid C favoured", "375 to 600 °C": "unlimited growth, with solid C favoured", "625 to 650 °C": "unlimited growth"}, "°C": [100, 150, 200, 250, 300, 350, 400], "Ni in a cycle": [0, 0, 0, 0.0093, 0.013, 0.18, 0.69], "Si in a cycle": [0, 0, 0, 0.019, 0.026, 0.36, 1.4], "Ni from the precursor alone, with no sink for its carbon": [0, 0, 0, 0, 0, 0.023, 0.32], "Ni from the precursor alone, if its residues can form solids, and its carbon graphite, with no barrier": [0, 0, 0, 0, 0, 0.024, 0.33], "still_changing_in_the_last_cycle": "225 to 250 °C", "earlier_cycles_that_did_grow_where_the_last_doesn't,_if_ten_or_more": {"250 °C": 11, "275 °C": 12}, "C left in broken ligands by its first dose": [1.6, 4.6, 11, 9.9, 8.2, 7.3, 4.5], "at_325_°C_where_the_cycles_give_no_growth": {"left_on_each_nm2": {"Si*": 16, "CH2C(CH2)N*": 1.6, "CH3*": 1.4, "CH2C(CH2)NH*": 0.13}, "most_limiting_step": "CH2C(CH2)NH2* + H* → CH3C(CH2)NH2*, in the dose and purge of Ni(iPr-dad)2. Its barrier on the bare face is 0.87 eV. Made ten times faster both ways, it raises the growth a few cycles later from 0.047 to 0.12, the most of 31 tried that pile up no residue. Over the last 20 of 200 more cycles the mean growth is 0.17 with that haste, and 0.047 without."}}, "r²SCAN+rVV10": {"outcomes": {"50 to 250 °C": "no growth of NiSi2", "275 to 325 °C": "no growth of NiSi2, with solid SiC favoured", "350 to 375 °C": "no growth of NiSi2, with solid C favoured", "400 °C": "self-limited growth, with solid C favoured", "425 to 650 °C": "unlimited growth, with solid C favoured"}, "°C": [100, 150, 200, 250, 300, 350, 400], "Ni in a cycle": [0, 0, 0, 0, 0, 0.017, 0.18], "Si in a cycle": [0, 0, 0, 0, 0, 0.033, 0.36], "Ni from the precursor alone, with no sink for its carbon": [0, 0, 0, 0, 0, 0, 0.011], "Ni from the precursor alone, if its residues can form solids, and its carbon graphite, with no barrier": [0, 0, 0, 0, 0, 0, 0], "C left in broken ligands by its first dose": [4.3, 7.6, 12, 10, 8.6, 7.5, 6.5], "at_375_°C_where_the_cycles_give_no_growth": {"left_on_each_nm2": {"Si*": 16, "CH3*": 1.4, "CH2C(CH2)N*": 1.2, "CHCN*": 0.1}, "most_limiting_step": "CH3* → CH3(g), in the dose and purge of Si3H8. Its barrier on the bare face is 2.71 eV. Made ten times faster both ways, it raises the growth a few cycles later from 0.056 to 0.15, the most of 33 tried that pile up no residue. Over the last 20 of 200 more cycles the mean growth is 0.14 with that haste, and 0.056 without."}}, "optB88-vdW": {"outcomes": {"50 to 150 °C": "no growth of NiSi2", "175 to 250 °C": "no growth of NiSi2, with solid Si3N4 favoured", "275 to 325 °C": "no growth of NiSi2, with solid C favoured", "350 to 375 °C": "self-limited growth, with solid C favoured", "400 to 650 °C": "unlimited growth, with solid C favoured"}, "°C": [100, 150, 200, 250, 300, 350, 400], "Ni in a cycle": [0, 0, 0.0053, 0, 0, 0.29, 1.3], "Si in a cycle": [0, 0, 0.011, 0, 0.0088, 0.58, 2.6], "Ni from the precursor alone, with no sink for its carbon": [0, 0, 0, 0, 0, 0.023, 0.54], "Ni from the precursor alone, if its residues can form solids, and its carbon graphite, with no barrier": [0, 0, 0, 0, 0, 0.025, 0.58], "still_changing_in_the_last_cycle": "150 and 225 to 250 °C", "C left in broken ligands by its first dose": [0.22, 3.7, 10, 10, 10, 11, 7.7], "at_325_°C_where_the_cycles_give_no_growth": {"left_on_each_nm2": {"Si*": 16, "CH2C(CH2)N*": 3.0, "CH3*": 0.8, "CHCN*": 0.084}, "most_limiting_step": "CH2C(CH2)NH2* + H* → CH3C(CH2)NH2*, in the dose and purge of Ni(iPr-dad)2. Its barrier on the bare face is 0.87 eV. Made ten times faster both ways, it raises the growth a few cycles later from 0.032 to 0.5, the most of 35 tried that pile up no residue. Over the last 20 of 200 more cycles the mean growth is 0.79 with that haste, and 0.032 without."}}, "RPBE": {"outcomes": {"50 to 650 °C": "no growth of NiSi2"}, "°C": [100, 150, 200, 250, 300, 350, 400], "Ni in a cycle": [0, 0, 0, 0, 0, 0, 0], "Si in a cycle": [0, 0, 0, 0, 0, 0, 0], "Ni from the precursor alone, with no sink for its carbon": [0, 0, 0, 0, 0, 0, 0], "Ni from the precursor alone, if its residues can form solids, and its carbon graphite, with no barrier": [0, 0, 0, 0, 0, 0, 0], "C left in broken ligands by its first dose": [0, 0, 0, 0, 0, 0, 0], "at_400_°C_where_the_cycles_give_no_growth": {"left_on_each_nm2": {"Si*": 1.5}, "most_limiting_step": "Si3H8* → SiH3SiHSiH3* + H*, in the dose and purge of Si3H8. Its barrier on the bare face is 0.60 eV. Made ten times faster both ways, it raises the growth a few cycles later from 5.3e-08 to 5.4e-07, the most of 9 tried that pile up no residue. Over the last 20 of 200 more cycles the mean growth is 7.1e-07 with that haste, and 5.5e-08 without."}}, "rev-vdW-DF2, if every adsorbate crowds every other": {"50 to 425 °C": "no growth of NiSi2", "450 to 650 °C": "no growth of NiSi2; the precursor by itself deposits more if its residues can form Ni3C (which is unstable to its elements at 300 °C, and so stands for an impure film)"}}, "one_simulated_cycle": {"about": "Cycle 100 of rev-vdW-DF2's simulation at 350 °C, on each nm². Only the largest amounts are given.", "doses": [{"dose": "Ni(iPr-dad)2", "gases_given_off_less_taken_up": {"H2(g)": 0.36, "CH3C(CH2)NH2(g)": 0.29, "C2H2(g)": 0.21, "C2H4(g)": 0.19, "Ni(iPr-dad)2(g)": -0.18, "CH2CNH(g)": 0.14}, "left_after_its_purge": {"Si*": 15, "CH2C(CH2)N*": 1.4, "CH3*": 1.3, "CH2C(CH2)NH*": 0.088}, "change_in_solids": {"NiSi2(s)": 0.18}}, {"dose": "Si3H8", "gases_given_off_less_taken_up": {"H2(g)": 0.23, "CH3C(CH2)NH2(g)": 0.17, "Si3H8(g)": -0.12, "CH2CNH(g)": 0.11, "C2H4(g)": 0.096, "HCN(g)": 0.012, "CH3(g)": 0.0063}, "left_after_its_purge": {"Si*": 16, "CH3*": 1.2, "CH2C(CH2)N*": 1.1, "CH2C(CH2)NH*": 0.058}, "change_in_solids": {}}]}, "simulated_window_up_to_400_°C": {"rev-vdW-DF2": "none", "r²SCAN+rVV10": "none", "optB88-vdW": "none", "RPBE": "none", "agreement": "No functional has one.", "rev-vdW-DF2, if every adsorbate crowds every other": "none", "self-limited growth, without the window's other conditions": {"rev-vdW-DF2": "350 °C", "r²SCAN+rVV10": "400 °C", "optB88-vdW": "350 to 375 °C", "RPBE": "none"}}}